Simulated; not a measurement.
{"formula": "LiCuCdF6", "space_group": "P-31c", "property": "Bader charges", "method": {"name": "r²SCAN, with Bader's analysis of the density", "program": "our DFT code", "known_error": "In our tests on over 100 crystals, our DFT code's and VASP's mean charges of an element differed by 0.01 e in the median, and by about 0.3 e at most, in perchlorates, where our DFT code's match a calculation with all the electrons."}, "notes": ["A Bader charge is not an oxidation state: in a salt it's usually smaller, and in an alloy it also counts how the atoms share the space.", "Our own script averages the atoms' charges, and gives any maximum of the density on a bond between two like atoms of a non-metal or metalloid to those atoms.", "The remaining notes are on the crystal's structure and ground state.", "r²SCAN can choose the wrong magnetic order, or give one to a crystal that really has none."], "caution": "The crystal's structure or ground state is in some doubt; see the notes after the results.", "values": {"mean_charges_e": {"Li": 0.92, "Cu": 1.76, "Cd": 1.57, "F": -0.71}, "mean_basin_volumes_Å3": {"Li": 2.8, "Cu": 7.0, "Cd": 14.2, "F": 13.5}}, "structure": {"cell": {"a": 5.038, "c": 9.539}, "sites": [["Li", "2c", "1/3", "2/3", 0.25], ["Cu", "2d", "2/3", "1/3", 0.25], ["Cd", "2b", 0, 0, 0], ["F", "12i", 0.0153, 0.3653, 0.6387]], "relaxed_in": "r²SCAN", "starting_structure": "a calculated one from the Alexandria database"}, "ground_state": {"method": "r²SCAN", "program": "our DFT code", "energy_above_hull_meV_per_atom": 0, "magnetic_order": "antiferromagnetic"}, "notes_on_the_results": {"notes": ["The remaining notes are on the crystal's structure and ground state.", "Without a U, the gap in r²SCAN of a compound with moments on an open d shell can be several times too narrow."]}, "run_times": {"this_property": ["Our DFT code, r²SCAN single point with Bader charges (18 atoms, 256 k-points, spin-polarised): 37 s on 16 vCPUs (Intel Xeon)."]}}